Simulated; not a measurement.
{"material": "H-MoSTe (S–Mo–Te from the bottom) on H-MoSTe (Te–Mo–S from the bottom), antiparallel", "series": ["One layer on H-MoSTe (Te–Mo–S from the bottom), antiparallel, on a common lattice: the upper layer changes", "H-MoSTe (S–Mo–Te from the bottom) on one layer, antiparallel, on a common lattice: the lower layer changes", "Bilayers of one compound, trigonal prismatic (H), with a centre of inversion: the compound changes"], "method": "Plane-wave PAW DFT in VASP, with static nuclei and a dipole correction, for a free-standing stack. It's relaxed in r²SCAN+rVV10 at 380 eV and 12×12 k-points, and again in each of rev-vdW-DF2, optB86b-vdW and LDA, on that method's own lattice. The lattice is the lone layer's. HSE06-D3(BJ) gives single points on the r²SCAN+rVV10 structures, at 350 eV and 9×9 k-points. Levels are generalised Kohn–Sham ones, on the mesh and the lines of symmetry, or for HSE06 on its mesh and at the main method's edges and valleys. Spin–orbit coupling is left out unless it's named, and starts with spin were tried in r²SCAN+rVV10. Each layer's type of structure is assumed, and it may never have been made in that form. The whole upper layer is shifted along the cell's long diagonal, and at each shift only its mean place in the plane is held. Each stacking keeps its symmetry, which in the hollows is threefold. Barriers and stresses are read from a Fourier series through those energies and slopes. Real bilayers switch by moving their walls, so the barrier gives no coercive field. Where a gap is closed, or so small that the smearing lets charge cross it, those k-points are too few. So unless a doubt says otherwise, the levels there, and any step and moved electrons, are from single points with 36×36 k-points and a smearing of 0.01 eV. Two hollows whose steps are subtracted share those settings. A stacking's energy is also from those points if both it and the first hollow have one. The structures, modes, binding energies, sliding curves and barriers keep the usual settings. The FFT grids are set by hand, so that compared runs share them, and VASP warns wherever one is under its accurate size.", "definitions": "In the eclipsed stacking the facing anions lie over each other, and the hollow ones are a third and two thirds of the cell's long diagonal from it. A stacking's letters are its planes' sites from the bottom, with capitals for the anions and a space between layers. Two layers are parallel if the sites run the same way from the first plane of each to its second. The binding energy is against the layers alone on the same lattice, per area of one interface, and a spacing is between the facing planes of atoms.", "known_errors": ["Against measurements, r²SCAN+rVV10's mean absolute error, as a share of their mean, is 16% for the steps of BN's and four dichalcogenides' parallel stacks of 2 to 6 layers (chiefly Wang et al., arXiv:2108.07659, and Cao et al., arXiv:2407.20303; 14 values, mostly too low; 18% in changes between like cases, with 13 of 16 the right way; mark met); 2.8% for a BN bilayer's steps up to 1.7 GPa (arXiv:2609.30491; 5 values, mostly too high; 13% in changes between like cases, with 10 of 10 the right way; mark met); 6% for the splittings at K between the layers of WSe₂ (2 values; 36% in changes between like cases, with 1 of 1 the right way; mark met); 7% for bilayers' shear modes (10 values, mostly too low; 29% in changes between like cases, with 4 of 4 the right way; mark met); 6% for their breathing modes (7 values, mostly too low; 48% in changes between like cases, with 5 of 5 the right way; mark met); 51% for a shear wall's width in WS₂ (Weston et al., arXiv:1911.12664, who don't define it; 1 value, too high; mark missed); 0.3% for hexagonal layers' lattice constants, against their bulk crystals' (11 values, mostly too high; 2.2% in changes between like cases, with 53 of 53 the right way; mark met); 1.6% for the distances between layers' middles, against their bulk crystals' (13 values, mostly too high; 3.4% in changes between like cases, with 67 of 67 the right way; mark met). The marks are our own, and were set beforehand.", "Barriers and binding energies weren't checked against measurements. In an early sample of these bilayers, the bridge's energy differs from the RPA's by 6% (40 cases, and 30% at worst) in r²SCAN+rVV10, and by 77% (40 cases, mostly above, and 124% at worst) in HSE06-D3(BJ). Neither the RPA nor HSE06-D3(BJ) has its own spacings, on which that energy depends steeply.", "The LDA has no long-range dispersion. Its binding energies in an early sample of bilayers differ from r²SCAN+rVV10's by 34% (144 cases, mostly below, and 50% at worst).", "In an early sample, Quantum ESPRESSO differs from VASP by 7% (47 cases, mostly below, and at worst −9.9 against +1.9 mV) in the step, and 11% (56 cases, mostly below, and 18% at worst) in the bridge's energy. Each such percentage is the sum of the differences' sizes over the sum of the values'. A later case can differ by more than the sample's worst.", "A Janus layer's own step differs between the codes through Quantum ESPRESSO's potentials, which were made for PBE. In one MoSSe layer its step is 11% under VASP's with PseudoDojo's and 5% over with SG15's, while harder potentials move VASP's by under 2%.", "Band edges and gaps weren't checked against measurements. These methods' gaps, HSE06's included, are usually under a free layer's quasiparticle gap."], "doubts": ["Some of these results are doubtful; see the notes after them."], "layers_from_the_bottom": [{"layer": "H-MoSTe (Te–Mo–S from the bottom)", "structure": "trigonal prismatic (H)", "r²SCAN+rVV10": {"own_lattice_constant_A": 3.35, "strain_percent": 0.0, "size_of_its_own_step_V": 1.521}}, {"layer": "H-MoSTe (S–Mo–Te from the bottom)", "structure": "trigonal prismatic (H)", "r²SCAN+rVV10": {"own_lattice_constant_A": 3.35, "strain_percent": 0.0, "size_of_its_own_step_V": 1.521}}], "symmetry": "The pair has a centre of inversion at every shift, so no stacking has a dipole, and it isn't a sliding ferroelectric.", "lattice_constant_A": {"r²SCAN+rVV10": 3.35, "rev-vdW-DF2": 3.342, "optB86b-vdW": 3.339, "LDA": 3.292}, "binding_energy_in_the_lower_hollow_meV_per_A2": {"r²SCAN+rVV10": 21.89, "LDA": 14.33}, "stackings": {"first hollow": {"sites": "AbA BaB", "spacing_A": {"r²SCAN+rVV10": 3.077, "rev-vdW-DF2": 3.007, "optB86b-vdW": 3.021, "LDA": 2.907}, "upward_force_left_on_the_upper_layer_eV_per_A_per_cell": {"HSE06-D3(BJ)": -0.126}, "shear_mode_of_rigid_layers_per_cm": {"r²SCAN+rVV10": 14.9, "rev-vdW-DF2": 15.0, "optB86b-vdW": 14.8, "LDA": 15.8}, "breathing_mode_of_rigid_layers_per_cm": {"r²SCAN+rVV10": 31.5, "rev-vdW-DF2": 32.5, "optB86b-vdW": 31.8, "LDA": 33.5}, "gap_eV": {"r²SCAN+rVV10": 0.461, "LDA": 0.204, "HSE06": 0.827}, "valence_and_conduction_edges_against_the_vacuum_above_eV": {"r²SCAN+rVV10": [-3.897, -3.437], "LDA": [-3.841, -3.636], "HSE06": [-4.055, -3.227]}, "their_places": {"r²SCAN+rVV10": ["Γ, with 50% and 50% on the layers from the bottom", "K, with 50% and 50% on the layers from the bottom"], "rev-vdW-DF2 with spin–orbit coupling": ["Γ, with 50% and 50% on the layers from the bottom", "0.56 of the way from Γ to K, with 50% and 50% on the layers from the bottom"], "HSE06": ["Γ, with 50% and 50% on the layers from the bottom", "K, with 50% and 50% on the layers from the bottom"]}}, "second hollow": {"sites": "AbA CbC", "energy_over_the_first_hollow_meV_per_cell": {"r²SCAN+rVV10": -4.57, "optB86b-vdW": -8.93, "LDA": -13.93, "HSE06-D3(BJ)": -19.46}, "spacing_A": {"r²SCAN+rVV10": 2.967, "rev-vdW-DF2": 2.861, "optB86b-vdW": 2.889, "LDA": 2.655}, "upward_force_left_on_the_upper_layer_eV_per_A_per_cell": {"HSE06-D3(BJ)": -0.133}, "shear_mode_of_rigid_layers_per_cm": {"r²SCAN+rVV10": 18.0, "rev-vdW-DF2": 19.9, "optB86b-vdW": 19.1, "LDA": 24.7}, "breathing_mode_of_rigid_layers_per_cm": {"r²SCAN+rVV10": 28.6, "rev-vdW-DF2": 29.4, "optB86b-vdW": 28.6, "LDA": 29.5}, "gap_eV": {"r²SCAN+rVV10": 0.336, "LDA": -0.104, "HSE06": 0.695}, "valence_and_conduction_edges_against_the_vacuum_above_eV": {"r²SCAN+rVV10": [-3.781, -3.445], "LDA": [-3.557, -3.661], "HSE06": [-3.93, -3.235]}, "their_places": {"r²SCAN+rVV10": ["Γ, with 50% and 50% on the layers from the bottom", "K, with 50% and 50% on the layers from the bottom"], "rev-vdW-DF2 with spin–orbit coupling": ["Γ, with 50% and 50% on the layers from the bottom", "0.56 of the way from Γ to K, with 50% and 50% on the layers from the bottom"], "HSE06": ["Γ, with 50% and 50% on the layers from the bottom", "K, with 50% and 50% on the layers from the bottom"]}}, "bridge": {"sites": "midway between the hollows", "energy_over_the_first_hollow_meV_per_cell": {"r²SCAN+rVV10": 13.39, "LDA": 13.36, "HSE06-D3(BJ)": 17.0}, "spacing_A": {"r²SCAN+rVV10": 3.13, "LDA": 2.944}, "upward_force_left_on_the_upper_layer_eV_per_A_per_cell": {"HSE06-D3(BJ)": -0.121}}, "eclipsed": {"sites": "AbA AcA", "energy_over_the_first_hollow_meV_per_cell": {"r²SCAN+rVV10": 74.62, "optB86b-vdW": 71.95, "LDA": 68.72, "HSE06-D3(BJ)": 119.34}, "spacing_A": {"r²SCAN+rVV10": 3.64, "rev-vdW-DF2": 3.557, "optB86b-vdW": 3.56, "LDA": 3.532}, "upward_force_left_on_the_upper_layer_eV_per_A_per_cell": {"HSE06-D3(BJ)": -0.097}}}, "sliding_between_the_hollows": {"methods_agree_on_the_lower_hollow": "yes", "barrier_from_the_lower_hollow_meV_per_cell": {"r²SCAN+rVV10": 17.97, "LDA": 27.29}, "barrier_from_the_lower_hollow_meV_per_A2": {"r²SCAN+rVV10": 1.849, "LDA": 2.908}, "barrier_from_the_higher_hollow_meV_per_cell": {"r²SCAN+rVV10": 13.39, "LDA": 13.36}, "largest_shear_stress_out_of_the_lower_hollow_MPa": {"r²SCAN+rVV10": 491.0, "optB86b-vdW": 558.0, "LDA": 812.0}}, "r²SCAN+rVV10_along_the_long_diagonal": {"shift_from_the_eclipsed_stacking_A": [0.0, 0.967, 1.934, 2.417, 2.901, 3.384, 3.868, 4.835], "energy_meV_per_cell": [74.62, 45.46, 0.0, 7.49, 13.39, 5.84, -4.57, 46.36], "spacing_A": [3.64, 3.376, 3.077, 3.111, 3.13, 3.05, 2.967, 3.369]}, "r²SCAN+rVV10_structure_in_the_second_hollow": {"cell_A": [[2.9009, -1.6749, 0.0], [2.9009, 1.6749, 0.0], [0.0, 0.0, 24.0]], "fractional_positions": {"Te": "0.0000 0.0000 0.2981; 0.6667 0.6667 0.7019", "Mo": "0.3333 0.3333 0.3769; 0.3333 0.3333 0.6231", "S": "0.0000 0.0000 0.4382; 0.6667 0.6667 0.5618"}}, "notes_on_the_results": {"doubts": ["In LDA the gap in the second hollow is under 0.15 eV, or closed (bands that overlap can show as a negative gap, or as a small positive one). So small a gap is rough, since the k-mesh and the smearing can move it by a few hundredths of an eV or more."]}, "run_times": ["r²SCAN+rVV10 relaxation in VASP, 6 runs (3 to 6 atoms): 57 to 236 s each on 8 vCPUs (AMD EPYC, Intel Xeon).", "r²SCAN+rVV10 relaxation in VASP, 6 runs (6 atoms): 228 to 441 s each on 16 vCPUs (AMD EPYC, Intel Xeon).", "r²SCAN+rVV10 single point and bands in VASP, 2 runs (6 atoms): 117 to 128 s each on 16 vCPUs (AMD EPYC).", "r²SCAN+rVV10 single points in VASP, 2 runs (6 atoms): 420 to 449 s each on 8 vCPUs (AMD EPYC, Intel Xeon).", "rev-vdW-DF2 relaxation in VASP, 10 runs (3 to 6 atoms): 31 to 1,431 s each on 8 vCPUs (AMD EPYC, Intel Xeon).", "rev-vdW-DF2 single point and bands in VASP, 2 runs (6 atoms): 80 to 92 s each on 8 vCPUs (AMD EPYC, Intel Xeon).", "rev-vdW-DF2 single point and bands with spin–orbit coupling in VASP, 2 runs (6 atoms): 172 to 218 s each on 16 vCPUs (AMD EPYC).", "rev-vdW-DF2 single points in VASP, 2 runs (6 atoms): 172 to 174 s each on 8 vCPUs (AMD EPYC, Intel Xeon).", "optB86b-vdW relaxation in VASP, 10 runs (3 to 6 atoms): 41 to 291 s each on 8 vCPUs (AMD EPYC).", "optB86b-vdW single point and bands in VASP, 2 runs (6 atoms): 79 to 116 s each on 8 vCPUs (AMD EPYC).", "optB86b-vdW single points in VASP, 2 runs (6 atoms): 157 to 216 s each on 8 vCPUs (AMD EPYC).", "LDA relaxation in VASP, 10 runs (3 to 6 atoms): 19 to 293 s each on 8 vCPUs (AMD EPYC, Intel Xeon).", "LDA single point and bands in VASP, 2 runs (6 atoms): 58 to 61 s each on 8 vCPUs (AMD EPYC, Intel Xeon).", "LDA single points in VASP, 2 runs (6 atoms): 131 to 155 s each on 8 vCPUs (AMD EPYC).", "LDA single point and bands in VASP (6 atoms): 113 s on 32 vCPUs (Intel Xeon).", "HSE06-D3(BJ) single point in VASP, 4 runs (6 atoms): 593 to 877 s each on 32 vCPUs (AMD EPYC, Intel Xeon).", "r²SCAN+rVV10 single points with spin in VASP, 2 runs (6 atoms): 403 to 650 s each on 8 vCPUs (AMD EPYC, Intel Xeon).", "r²SCAN+rVV10 single points of the layers, together and alone, in VASP, 2 runs (6 atoms): 186 to 208 s each on 8 vCPUs (AMD EPYC)."]}